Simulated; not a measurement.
{"film": "amorphous InGaZnO₄ of low density (5.53 g/cm³)", "defect": "one added H", "method": "Plane-wave PAW DFT in VASP 6.6.1, with the potentials In_d, Ga_d_GW, Zn, O and H, at 450 eV, in a periodic amorphous cell of about 72 metal atoms, made self-consistent at the one k-point (¼, ¼, ¼). Each run begins with a rough one in PBEsol, which in a charged cell gives a BRMIX warning, as it starts from neutral atoms. Every run is a single point at a structure that r²SCAN relaxed in our DFT code, in a cell that a learned potential had quenched. A defect's structure is a minimum from a search about one site. It needn't be the lowest there, nor its charge the stable one. The cell has one defect for about 100 O, and a uniform background cancels any charge. Its O are matched to the perfect film's by the least movement, which also names any vacant site, and a distance from the defect is from the nearest of that site and its H. r²SCAN and LAK are meta-GGAs, and HSE06 is a screened hybrid. A quadrupole coupling, as NMR sees it, is C_Q = eQV_zz/h, where V_zz is the largest principal value in size of the electric field gradient at the nucleus, with the atoms at rest and no spin. η is that tensor's asymmetry, from 0 to 1, and near 1 the sign of C_Q means little. Q is 2.85783 for ²H, −25.58 for ¹⁷O, 772 for ¹¹⁵In, 107 for ⁷¹Ga and 122 for ⁶⁷Zn, in mb (Pyykkö, Mol. Phys. 116, 1328, 2018), the last good to 8%. The cores are frozen, so their polarisation is left out. The atoms described are any H, any hydroxyl's O, the nearest metal to any H on metal and, where electrons are trapped, the nearby metal or pair of metals whose spheres gain most s electrons in r²SCAN. Beside an H, those must also match the metals that hold the electrons in our DFT code. If that leaves no O or no metal, the most changed one is added, which is that within 4 Å whose 1s level the defect moves most, up or down. In, Ga and Zn count as bonded to O within 2.65, 2.35 and 2.5 Å, and to H within 2.45, 2.2 and 2.25, and H to O within 1.3.", "film's_making": "The film is modelled by 8 cubic, periodic and stoichiometric cells of 168 atoms, with no surface and no hydrogen of their own. A learned potential cooled each from a melt, at 10 K/ps from 1,900 to 700 K, in a swollen box that it then released, which left it less dense, with wider voids. r²SCAN relaxed the cells to zero pressure, though a cube keeps a shear stress of about 1 GPa, and aged them: it put a vacancy (neutral, and +2) or a proton at each O, or a hydride beside each metal atom, relaxed, undid that and relaxed again, and kept any form that was over 0.04 eV lower with no O–O or metal–metal bond. A wider search can still find lower ones. A sputtered or ALD film isn't made so, and its structure may differ.", "known_errors": "Against PySCF's r²SCAN with all electrons in 11 small molecules, the gradients at In, Ga and Zn were on average 10 to 12% too small with the usual potentials, and 2 to 4% with semicore ones, which free the next s and p shells. With either they were about 4% too small at O, and 3% too large at H. In four cells of amorphous InGaZnO₄, semicore potentials raised In's by 10%, Ga's by 9% and Zn's by 4%. No value here is corrected for that. In five defects' cells with the usual potentials, a cutoff of 600 eV or four k-points moved an element's in r²SCAN by under 1% on average. No larger cell was tried, and no second code has repeated a film.", "lab_check": "Against seven measured couplings of Zn, Ga and O in crystalline oxides and hydroxides, r²SCAN's median miss was 20%, which misses our bar of 15%, LAK's 20% and HSE06's 18%. r²SCAN's were 20 to 26% too small at three Ga, 43% at the one Zn, and up to 17% too large at three O. With semicore potentials, which we tried afterwards, its median miss was 18%. We found none at In or H, or in a film.", "series": "Quadrupole couplings: added H atoms in amorphous InGaZnO₄ of low density (5.53 g/cm³)", "cell": {"name": "cell 4, site 130, from a later search", "atoms_with_no_defect": "In24 Ga24 Zn24 O96", "side_Å": 13.16, "film's_density_g/cm³": 5.53}, "charge": "+1", "hydrogen_is": "a hydroxyl", "atoms_within_4_Å_of_the_defect_or_described_below,_by_their_numbers_in_this_cell,_xyz_in_Å": "H 168: 0.00 0.00 0.00; O 76: -0.58 0.53 0.57; O 144: -1.29 -0.46 -1.97; In 5: -2.51 0.04 -0.34; O 116: 0.42 -2.55 -0.20; In 15: 0.34 2.32 1.14; O 138: -2.10 -1.98 0.02; Ga 45: -0.90 -2.26 -1.57; In 21: -0.77 -2.72 1.56; O 92: 1.30 -1.77 2.44; O 79: 0.83 1.41 2.98; In 3: 2.35 -2.46 0.63; O 151: 2.27 2.60 0.46; O 167: -0.67 3.54 -0.21; O 159: 1.14 2.61 -2.37; In 0: 0.19 -0.43 3.71; O 126: -3.45 0.35 1.54; Ga 29: 2.64 2.39 -1.33; O 134: 3.68 -1.07 0.02; O 164: -1.35 -1.67 3.27; O 102: 0.39 -2.53 -2.98; Ga 25: -0.50 3.37 -2.04", "nuclei": [{"nucleus": "²H of atom 168", "is": "a hydroxyl's H", "neighbours_(and_how_many_O_each_metal_has)": "nearest O at 0.968 and 2.40 Å; its O has In at 2.09 Å (5 O), In at 2.18 Å (5 O)", "C_Q_MHz": {"r²SCAN": 0.295, "LAK": 0.295, "HSE06": 0.296}, "η": {"r²SCAN": 0.09, "LAK": 0.09, "HSE06": 0.09}}, {"nucleus": "¹⁷O of atom 76", "is": "a hydroxyl's O", "neighbours_(and_how_many_O_each_metal_has)": "In at 2.09 Å (5 O), In at 2.18 Å (5 O); H at 0.968 Å", "from_the_defect_Å": 0.97, "in_the_perfect_film": "In at 2.01 Å (5 O), In at 2.08 Å (5 O), In at 2.59 Å (6 O)", "moved_from_there_Å": 0.61, "in_the_perfect_film_in_r²SCAN": {"C_Q_MHz": 4.8, "η": 0.3}, "C_Q_MHz": {"r²SCAN": -6.7, "LAK": -6.95, "HSE06": -6.68}, "η": {"r²SCAN": 0.93, "LAK": 0.81, "HSE06": 0.99}}, {"nucleus": "¹¹⁵In of atom 15", "is": "the most changed metal within 4 Å", "neighbours": "O at 2.07, 2.08, 2.09, 2.11 and 2.20 Å; nearest metal In at 2.98 Å", "from_the_defect_Å": 2.6, "in_the_perfect_film": "O at 2.01, 2.08, 2.10, 2.14 and 2.28 Å; nearest metal In at 2.99 Å", "moved_from_there_Å": 0.12, "in_the_perfect_film_in_r²SCAN": {"C_Q_MHz": 314, "η": 0.64}, "C_Q_MHz": {"r²SCAN": 203, "LAK": 200, "HSE06": 211}, "η": {"r²SCAN": 0.64, "LAK": 0.66, "HSE06": 0.65}}], "other_atoms_within_4_Å": {"columns": "the atom (and its neighbours), its distance from the defect in Å, C_Q in MHz in the perfect film in r²SCAN, the same here in r²SCAN, LAK and HSE06, and η here in r²SCAN", "rows": ["O 144 (In2Ga) 2.40 4.65 4.36 3.82 4.64 0.76", "In 5 (5 O) 2.53 260 334 331 350 0.44", "O 116 (In2Ga) 2.59 4.77 4.56 4.12 4.85 0.52", "O 138 (In2GaZn) 2.89 0.78 0.92 0.80 1.01 0.60", "Ga 45 (5 O) 2.89 6.2 5.6 5.6 5.9 0.81", "In 21 (6 O) 3.23 223 202 200 212 0.77", "O 92 (In3Ga) 3.29 2.82 2.97 2.73 3.11 0.89", "O 79 (In4) 3.40 3.45 3.46 3.24 3.62 0.83", "In 3 (5 O) 3.46 -139 -140 -138 -148 0.61", "O 151 (InGa2) 3.48 5.62 5.60 5.08 5.86 0.56", "O 167 (In2Ga) 3.61 4.61 4.63 4.21 4.87 0.53", "O 159 (InGa2) 3.71 5.15 5.12 4.77 5.27 0.96", "In 0 (5 O, was 6 O) 3.74 -395 -354 -348 -375 0.28", "O 126 (In2GaZn) 3.79 -2.39 1.96 1.80 2.04 0.84", "Ga 29 (4 O) 3.80 8.8 9.0 -9.1 -9.4 1.00", "O 134 (InGaZn) 3.83 5.74 5.67 5.12 5.94 0.18", "O 164 (In2Zn) 3.91 2.56 2.89 -2.50 3.14 0.91", "O 102 (InGaZn2) 3.93 2.35 2.57 2.35 2.69 0.30", "Ga 25 (4 O) 3.97 14.6 14.9 14.8 15.4 0.14"]}, "run_times": ["r²SCAN ground state, with core levels and field gradients, in VASP, 2 runs (168 to 169 atoms): 605 to 724 s each on 16 vCPUs (AMD EPYC).", "LAK ground state, with core levels and field gradients, in VASP (169 atoms): 889 s on 16 vCPUs (AMD EPYC).", "HSE06 ground state, with core levels and field gradients, in VASP (169 atoms): 2,835 s on 16 vCPUs (Intel Xeon)."]}